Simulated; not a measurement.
{"formula": "RbK3Cd2H8", "space_group": "P-3m1", "property": "spin–orbit splittings at the band edges", "method": {"name": "r²SCAN with spin–orbit coupling", "program": "dft", "known_error": "In our tests on 11 semiconductors with no atom heavier than tellurium, r²SCAN's split-off energies were typically 5% under the measured ones (in Carrier and Wei, arXiv:cond-mat/0403409), while its gaps are usually too narrow, and its spin splittings have had only one test against measurement (Sakano et al., arXiv:1205.3005)."}, "notes": ["The bands, and so the gap, were made self-consistent with spin–orbit coupling, with no atom moved.", "The crystal has an inversion, which with time reversal keeps every level twofold, so no band's spins are split.", "Coordinates of k are in the reciprocal axes of the conventional cell.", "The remaining notes are on the crystal's structure and ground state.", "The gap in r²SCAN is typically 20 to 30% too narrow, by our tests."], "structure": {"cell": {"a": 6.066, "c": 9.179}, "sites": [["Rb", "1a", 0, 0, 0], ["K", "1b", 0, 0, 0.5], ["K", "2d", "1/3", "2/3", 0.2445], ["Cd", "2d", "1/3", "2/3", 0.7079], ["H", "2d", "1/3", "2/3", 0.513], ["H", "6i", 0.1696, 0.8304, 0.7724]], "relaxed_in": "r²SCAN", "starting_structure": "a calculated one from the Alexandria database"}, "values": {"r²SCAN_gap_without_the_coupling_eV": 3.54, "r²SCAN_gap_with_the_coupling_eV": 3.54, "valence_top_at": "near k = (0.06, 0.06, 0)", "conduction_bottom_at": "Γ", "valence_spin_splitting_meV": 0, "valence_spin_splitting_coefficient_α_eV_Å": 0, "conduction_spin_splitting_meV": 0, "conduction_spin_splitting_coefficient_α_eV_Å": 0}, "ground_state": {"method": "r²SCAN", "program": "dft", "energy_above_hull_meV_per_atom": 53, "magnetic_order": "none"}, "notes_on_the_results": {"notes": ["Without the coupling, neither edge is a threefold level that lies clear of the other bands, so no split-off energy is given."]}, "run_times": {"this_property": ["r²SCAN+SOC single point with band energies (14 atoms, 36 k-points, with a search for the band edges over many further k-points): 9 s on 16 vCPUs (Intel Xeon)."]}}